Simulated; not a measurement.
{"formula": "Pr2Ni12As7", "space_group": "P-6", "property": "plasma frequency and Fermi velocity", "method": {"name": "r²SCAN", "program": "Our DFT code and BoltzTraP2 26.3.1", "known_error": "In our tests on 28 metals, its plasma frequencies missed the measured ones by 13% in the median and were mostly too high, most of all in the magnets Fe and FeSn, at 1.7 and 2.6 times the measured."}, "notes": ["BoltzTraP2 interpolated the bands from 234 irreducible k-points. The sums over the Fermi surface are at 300 K, without spin–orbit coupling. The plasma frequency is Drude's, unscreened. All electrons are taken to have one mean free path λ, which isn't calculated. Correlations that make electrons heavier are left out.", "The remaining notes are on the crystal's structure and ground state.", "Pr is calculated as trivalent, with its 4f electrons held in the core, so their moment and levels are left out. Its PAW file is pslibrary's, regenerated with an added f projector that was set by agreement with VASP."], "values": {"plasma_frequency_eV": 2.08, "rms_fermi_velocity_1e5_m_per_s": 2.36, "resistivity_times_mean_free_path_1e-16_ohm_m2": 29.0, "lowest_plasma_frequency_eV": 1.44, "highest_plasma_frequency_eV": 2.98, "resistivity_times_mean_free_path_along_best_axis_1e-16_ohm_m2": 14.8, "resistivity_times_mean_free_path_along_worst_axis_1e-16_ohm_m2": 55.3}, "structure": {"cell": {"a": 9.342, "c": 3.889}, "sites": [["Pr", "1a", 0, 0, 0], ["Pr", "1d", "1/3", "2/3", 0.5], ["Ni", "3j", 0.1, 0.3913, 0], ["Ni", "3j", 0.3901, 0.2038, 0], ["Ni", "3k", 0.0399, 0.7558, 0.5], ["Ni", "3k", 0.5583, 0.1299, 0.5], ["As", "1e", "2/3", "1/3", 0], ["As", "3j", 0.0674, 0.6266, 0], ["As", "3k", 0.2679, 0.0341, 0.5]], "relaxed_in": "r²SCAN", "starting_structure": "a calculated one from the Materials Project"}, "ground_state": {"method": "r²SCAN", "program": "our DFT code", "energy_above_hull_meV_per_atom": 14, "magnetic_order_without_4f_moments": "none"}, "notes_on_the_results": {"notes": ["The plasma frequency is 1.44 eV in the ab plane and 2.98 along c, with a root mean square of 2.08. On their own k-mesh, these sums have 0.42 states per eV and atom at the Fermi level.", "The resistivity times λ is 55.3 × 10⁻¹⁶ Ω m² in the ab plane and 14.8 along c, with a harmonic mean of 29.0."]}, "run_times": {"this_property": ["Our DFT code, r²SCAN single point with band energies, 5 runs (21 atoms, 250 k-points): from 19 s (bands at 35 k-points) to 2.0 min (bands at 320 k-points) on 16 vCPUs (AMD EPYC), summing to 5.4 min.", "BoltzTraP2, band interpolation and Boltzmann transport, 3 runs (21 atoms, 10 bands): from 4 s (35 irreducible k-points) to 4 s (234 irreducible k-points) on 4 vCPUs (AMD EPYC), summing to 12 s.", "Together these used 87 vCPU-minutes."]}}